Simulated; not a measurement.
{"formula": "Zn2InCr3S8", "space_group": "R-3m", "property": "orbital make-up of the electronic states", "method": {"name": "r²SCAN, with Löwdin's projections of the states", "program": "our DFT code", "known_error": "In our tests on 61 crystals, our DFT code and VASP agreed within 0.05 eV on a centre and 1 point on a share nine times in ten, but another choice of orbitals often changes a share by 10 to 60% of itself, and typically moves a centre by 0.1 eV, or by 0.3 for an early metal's d and 0.7 for a metal's p."}, "notes": ["Our DFT code projects the states on free atoms' orbitals, made orthogonal by Löwdin's method, and our own script averages over energy, so counts and shares are approximate.", "A shell's centre is the mean energy of the middle 80% of its filled states, over all its element's atoms, and its marks are the means around their 10% and 90% points. Its count includes its share of the bonds, so a formally empty shell has one too.", "In our tests against measurement (in arXiv:1505.05245 and arXiv:2007.11150), r²SCAN put the d states of Zn and Cd 1.6 to 3.2 eV too high.", "Energies are from the valence-band top, and states are counted down to −17 eV. A shell may have gaps between its marks, so its centre is a mean and needn't be a level. Weight in a distant band can pull a mark far out, and the centre too.", "The shares of the highest filled and the lowest empty state are means over any states that are degenerate with them. Those within 0.3 eV can differ, since a flatter band nearby can outweigh that state.", "The rest of the states lies in shells that aren't named, such as most elements' outer s, or in no orbital, as between the atoms. Most metals' empty p shells aren't projected on, so their neighbours' counts and shares take in part of that weight.", "These states are calculated without spin–orbit coupling, which would split In 5p.", "The remaining notes are on the crystal's structure and ground state.", "r²SCAN can choose the wrong magnetic order, or give one to a crystal that really has none."], "caution": "The crystal's structure or ground state is in some doubt; see the notes after the results.", "structure": {"cell": {"a": 7.165, "c": 17.744}, "sites": [["Zn", "6c", 0, 0, 0.3758], ["In", "3a", 0, 0, 0], ["Cr", "9d", 0.5, 0, 0.5], ["S", "6c", 0, 0, 0.2409], ["S", "18h", 0.1593, 0.8407, 0.0922]], "relaxed_in": "r²SCAN", "starting_structure": "a calculated one, made by putting other elements into a structure from the Materials Project or the Crystallography Open Database and relaxing it with the learned potential PET-OMat"}, "values": {"filled_shells": {"Zn 3d": {"electrons_per_atom": 10.0, "centre_eV": -6.43, "lower_mark_eV": -6.6, "upper_mark_eV": -5.7}, "In 5s": {"electrons_per_atom": 0.9, "centre_eV": -6.44, "lower_mark_eV": -13.3, "upper_mark_eV": -2.1}, "In 5p": {"electrons_per_atom": 1.6, "centre_eV": null, "lower_mark_eV": null, "upper_mark_eV": -1.6}, "Cr 3d": {"electrons_per_atom": 4.6, "centre_eV": -1.91, "lower_mark_eV": -4.9, "upper_mark_eV": -0.6}, "S 3p": {"electrons_per_atom": 4.8, "centre_eV": -2.62, "lower_mark_eV": -5.1, "upper_mark_eV": -0.6}}, "shares_within_0.3_eV_of_the_valence_band_top_percent": {"S 3p": 75, "Cr 3d": 21, "Zn 3d": 1, "In 5p": 1, "the rest": 3}, "shares_within_0.3_eV_of_the_conduction_band_bottom_percent": {"Cr 3d": 58, "S 3p": 24, "In 5s": 1, "the rest": 16}, "shares_of_the_highest_filled_state_percent": {"S 3p": 72, "Cr 3d": 23, "Zn 3d": 1, "In 5p": 1, "the rest": 3}, "shares_of_the_lowest_empty_state_percent": {"Cr 3d": 61, "In 5s": 8, "S 3p": 7, "the rest": 24}}, "ground_state": {"method": "r²SCAN", "program": "our DFT code", "energy_above_hull_meV_per_atom": 22, "magnetic_order": "antiferromagnetic"}, "notes_on_the_results": {"notes": ["Part of In 5p lies far down, among the s bands, which pull its lower mark down to −13.0 eV, and can pull its centre too, which comes out at −7.06 eV, so neither is given as a value.", "The remaining notes are on the crystal's structure and ground state.", "Without a U, the gap in r²SCAN of a compound with moments on an open d shell can be several times too narrow."]}, "run_times": {"this_property": ["Our DFT code, r²SCAN single point with density of states (28 atoms, 4×4×4 k-mesh, 9×9×9 k-mesh for the density of states, spin-polarised): 61 s on 16 vCPUs (AMD EPYC)."]}}